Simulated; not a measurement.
{"formula": "Ti4InAsN2", "space_group": "P-6m2", "property": "orbital make-up of the electronic states", "method": {"name": "r²SCAN, with Löwdin's projections of the states", "program": "our DFT code", "known_error": "In our tests on 61 crystals, our DFT code and VASP agreed within 0.05 eV on a centre and 1 point on a share nine times in ten, but another choice of orbitals often changes a share by 10 to 60% of itself, and typically moves a centre by 0.1 eV, or by 0.3 for an early metal's d and 0.7 for a metal's p."}, "notes": ["Our DFT code projects the states on free atoms' orbitals, made orthogonal by Löwdin's method, and our own script averages over energy, so counts and shares are approximate.", "A shell's centre is the mean energy of the middle 80% of its filled states, over all its element's atoms, and its marks are the means around their 10% and 90% points. Its count includes its share of the bonds, so a formally empty shell has one too.", "What a shell has below the lowest energy that is counted, as in the 2s bands of N, O and F, is left out, so its count can be short.", "Energies are from the Fermi level, and states are counted down to −12 eV, or −17 for In 5s and As 4s. A shell may have gaps between its marks, so its centre is a mean and needn't be a level. Weight in a distant band can pull a mark far out, and the centre too.", "Densities of states are of both spins, and are converged to about 5%, except beside narrow peaks and in dips. Those at the Fermi level are averaged over about 0.1 eV, so beside a steep edge they take in its tail.", "The rest of the states lies in shells that aren't named, such as most elements' outer s, or in no orbital, as between the atoms. Most metals' empty p shells aren't projected on, so their neighbours' counts and shares take in part of that weight.", "These states are calculated without spin–orbit coupling, which would split In 5p."], "values": {"filled_shells": {"Ti 3d": {"electrons_per_atom": 2.7, "centre_eV": -2.74, "lower_mark_eV": -6.1, "upper_mark_eV": -0.5}, "In 5s": {"electrons_per_atom": 1.2, "centre_eV": -5.95, "lower_mark_eV": -9.1, "upper_mark_eV": -2.5}, "In 5p": {"electrons_per_atom": 2.3, "centre_eV": -3.2, "lower_mark_eV": -7.3, "upper_mark_eV": -1.3}, "As 4s": {"electrons_per_atom": 1.6, "centre_eV": -11.83, "lower_mark_eV": -13.4, "upper_mark_eV": -8.6}, "As 4p": {"electrons_per_atom": 3.7, "centre_eV": -3.84, "lower_mark_eV": -6.3, "upper_mark_eV": -1.1}, "N 2p": {"electrons_per_atom": 4.1, "centre_eV": -5.62, "lower_mark_eV": -6.7, "upper_mark_eV": -4.6}}, "states_at_the_fermi_level_per_eV_per_atom": 0.47, "mean_states_per_eV_per_atom_in_ranges_from_the_fermi_level": {"−1.5 to 0 eV": 0.43, "−0.3 to 0 eV": 0.34, "0 to 0.3 eV": 0.57, "0 to 1.5 eV": 0.67}, "shares_at_the_fermi_level_percent": {"Ti 3d": 88, "In 5p": 5, "N 2p": 2, "As 4p": 1, "In 5s": 1, "the rest": 3}, "states_at_the_fermi_level_per_eV_per_atom_of_its_element": {"Ti 3d": 0.82, "In 5s": 0.02, "In 5p": 0.18, "As 4s": 0.01, "As 4p": 0.052, "N 2p": 0.039}}, "structure": {"cell": {"a": 3.139, "c": 12.766}, "sites": [["Ti", "2g", 0, 0, 0.3562], ["Ti", "2h", "1/3", "2/3", 0.1862], ["In", "1a", 0, 0, 0], ["As", "1d", "1/3", "2/3", 0.5], ["N", "2i", "2/3", "1/3", 0.2683]], "relaxed_in": "r²SCAN", "starting_structure": "a calculated one from the Open Quantum Materials Database"}, "ground_state": {"method": "r²SCAN", "program": "our DFT code", "energy_above_hull_meV_per_atom": 48, "magnetic_order": "none"}, "notes_on_the_results": {"notes": ["Within 1.5 eV of the Fermi level the density of states, per eV and atom and averaged over about 0.1 eV, is highest (1.06) at the upper end of that range. Within 1.5 eV of the Fermi level it is lowest (0.29) at −0.35 eV."]}, "run_times": {"this_property": ["Our DFT code, r²SCAN single point with density of states (8 atoms, 507 k-points, 3,456-point k-mesh for the density of states): 43 s on 4 vCPUs (AMD EPYC)."]}}